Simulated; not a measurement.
{"formula": "AgCdGaTe3", "space_group": "Cm", "property": "refractive index and optical absorption", "method": {"name": "r²SCAN+rVV10 by independent particles, moved to HSE06's gap, without excitons, local fields, phonons or spin–orbit coupling", "program": "dft", "known_error": "In our tests on 54 crystals with direct gaps over 1.2 eV, it missed the refractive index measured below the gap by 3% on average, while Abbe numbers were about a quarter too high, and absorption near the edge was often only half the measured."}, "notes": ["The onsets share the error of HSE06's gap. In our tests on 80 compounds of Cu or Ag, HSE06 missed the measured gap by 0.35 eV on average, and was usually too narrow.", "The remaining notes are on the crystal's structure and ground state.", "The ground state's two gaps alone don't show whether spin–orbit coupling has inverted the bands.", "r²SCAN+rVV10 puts Cu's and Ag's filled d levels too high, so such a compound's gap is typically 0.6 to 1.1 eV too narrow, and can close.", "With spin–orbit coupling a gap in r²SCAN+rVV10 is usually too narrow, unless the bands are inverted, so it needn't be nearer the real one than the gap without."], "caution": "Some of these results are doubtful; see the notes after them.", "structure": {"cell": {"a": 14.826, "b": 4.427, "c": 6.432, "beta": 115.77}, "sites": [["Ag", "2a", 0, 0, 0], ["Cd", "2a", 0.3275, 0, 0.3241], ["Ga", "2a", 0.6592, 0, 0.6404], ["Te", "2a", 0.1594, 0, 0.8834], ["Te", "2a", 0.5007, 0, 0.2534], ["Te", "2a", 0.8246, 0, 0.5899]], "relaxed_in": "r²SCAN+rVV10", "starting_structure": "a calculated one, made by putting other elements into a structure from the Materials Project or the Crystallography Open Database and relaxing it with the learned potential PET-OMat"}, "values": {"refractive_index_at_long_wavelengths": 2.98, "electronic_permittivity": 8.86, "refractive_index_at_589_nm": 3.18, "refractive_index_at_589_nm_by_polarisation": {"along b": 3.1, "at 31° from a": 3.2, "at 56° from c": 3.25}, "birefringence_at_long_wavelengths": 0.043, "birefringence_at_589_nm": 0.153, "abbe_number": null, "onset_of_direct_absorption_at_1_per_μm_eV": 0.86, "onset_above_band_gap_eV": 0.12, "onset_of_direct_absorption_at_10_per_μm_eV": 2.28, "direct_absorption_at_589_nm_per_μm": 8.9, "efficiency_of_an_ideal_solar_cell_0.5_μm_thick_by_direct_absorption_percent": 22.1}, "ground_state": {"method": "r²SCAN+rVV10", "program": "dft", "energy_above_hull_meV_per_atom": 22, "magnetic_order": "none"}, "notes_on_the_results": {"notes": ["Every transition is moved up by 0.45 eV, which makes the least direct gap 0.75 eV, as in HSE06. That is also its band gap.", "The transition across r²SCAN+rVV10's least direct gap, at Γ, is allowed: its Kane energy 2|p|²/m is 1.8 eV, as a mean over polarisations.", "Some polarisation reaches 1 per μm at 0.76 eV, and at 1.23 eV all of them do, a spread of 0.48 eV.", "Up to 8 eV, the mean ε₂, smoothed, has a peak of 12 at 5.3 eV.", "Light of 589 nm lies above the direct gap, so the index there is the real part of a complex one, which we haven't tested and which can change fast with the wavelength. The mean index rises by 0.1224 from 656 to 486 nm, for an Abbe number of 17.8, which doesn't count, since the crystal absorbs at or near those wavelengths.", "Sunlight (AM1.5G) offers 57.8 mA/cm² above the band gap of 0.75 eV, of which a film 500 nm thick on a mirror, with no reflection at its front, absorbs 51.5. With only the radiative loss of a perfect absorber with that gap, a film's efficiency would be 22.1%. That is as uncertain as the absorption near the edge.", "The shift exceeds the gap that it corrects, so the strength of the absorption near the edge is uncertain. If p, d or f levels of Te form a band edge, spin–orbit coupling mixes them, which can shrink the spread between polarisations.", "Spin–orbit coupling, which is left out, narrows the least direct gap by 0.15 eV, and may move the onsets by as much. The absorption at 589 nm could then be much stronger."]}, "run_times": {"this_property": ["HSE06 single point with band energies, 2 runs (6 atoms, 72 k-points): 58 s (bands at 1 k-point) and 83 s (bands at 5 k-points) on 16 vCPUs (AMD EPYC).", "HSE06 single point (6 atoms, 72 k-points): 48 s on 16 vCPUs (Intel Xeon).", "r²SCAN+rVV10 single point with independent-particle optics, 2 runs (6 atoms, 200 k-points): 34 s (1 k-point for the optics, 9 empty bands) and 21 min (34 empty bands) on 4 vCPUs (AMD EPYC).", "Together these used 2.3 vCPU-hours."]}}